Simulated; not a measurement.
{"series": "Ta(CH3)Cl2* → TaCl2* + CH3*, on the clean faces of conductors", "what_changes": "the face", "about": "These values are gathered from the members' own records, and the series may have further members that aren't given here. A pair of members is compared in the methods that have both. The methods disagree on it if two put it in opposite orders, each by more than any stated margin, and it's otherwise too close to tell if one is within that margin. Signs are counted likewise. A percentage is null where the mean size is within the margin. Agreement between methods doesn't show that they're right.", "quantities": [{"quantity": "the reaction's energy, in eV", "methods_and_checks": ["Plane-wave PAW DFT. rev-vdW-DF2 made the structures and vibrations, from starts that learned potentials proposed, and r²SCAN+rVV10, optB88-vdW and RPBE are single points on those structures. optB88-vdW is close kin to rev-vdW-DF2, so their agreement shows little, and RPBE has no dispersion, so it binds large fragments too weakly. A star marks what is adsorbed. Each fragment is alone in its cell on a clean face, where a film that grows is crowded and rough. Energies are electronic, with no zero-point energy unless they say so. Against 9 binding energies of H, O and small molecules on Ru, Rh and Ir, derived from measurements, the mean absolute error was 0.33 eV (29% of the mean size) in rev-vdW-DF2, 0.49 (43%) in r²SCAN+rVV10, 0.33 (29%) in optB88-vdW and 0.29 (25%) in RPBE. In rev-vdW-DF2, all of them were too strong. RPBE's error is mostly that of NH₃ and two alkanes, which it binds too weakly or not at all. In rev-vdW-DF2, 7 differences between them of over 0.2 eV (0.61 on average) were 25% off, and 100% had the right sign. So rev-vdW-DF2 missed our pass mark (0.2 eV and 25%, with differences under 50% off and 85% right in sign). Trends between faces are barely tested. No measured case had a halogen, a precursor or a large ligand, or was on Mo or a compound. In all 26 whole reactions that were checked against tabulated enthalpies (of metal halides, carbonyls and RuO₄), all four methods put the way from the gaseous precursor to the film too far uphill, by a mean 1.6 to 1.9 eV a molecule (47% to 57% of the mean size). Their spread doesn't show this error, and how it's shared among the steps is unknown."], "members": [{"member": "Al₃Ta(110)", "rev-vdW-DF2": 0.19, "r²SCAN+rVV10": 0.34, "optB88-vdW": 0.12, "RPBE": -0.09}, {"member": "TaSi₂(10-12)", "note": "Ta(CH3)Cl2* moves distant atoms of the slab by up to 0.91 Å, so its energy may include a change of the face itself.", "rev-vdW-DF2": -0.35, "r²SCAN+rVV10": -0.32, "optB88-vdW": -0.31, "RPBE": -0.42}, {"member": "ε-TaN(10-11)", "rev-vdW-DF2": -0.19, "r²SCAN+rVV10": -0.17, "optB88-vdW": -0.19, "RPBE": -0.29}], "agreement": {"margin": 0.05, "all methods but RPBE": {"on_each_member's_sign": {"agree": 3, "disagree": 0}, "on_each_pair's_order": {"agree": 3, "disagree": 0}}, "all methods": {"on_each_member's_sign": {"agree": 2, "disagree": 1}, "on_each_pair's_order": {"agree": 3, "disagree": 0}}, "r²SCAN+rVV10 against rev-vdW-DF2": {"on_each_member's_sign": {"agree": 3, "disagree": 0}, "on_each_pair's_order": {"agree": 3, "disagree": 0}, "mean_difference": 0.0667, "mean_absolute_difference_as_percent_of_the_mean_size": 27.4, "mean_absolute_difference_in_changes_between_members_as_percent_of_their_mean_size": 24.1}, "optB88-vdW against rev-vdW-DF2": {"on_each_member's_sign": {"agree": 3, "disagree": 0}, "on_each_pair's_order": {"agree": 3, "disagree": 0}, "mean_difference": -0.01, "mean_absolute_difference_as_percent_of_the_mean_size": 15.1, "mean_absolute_difference_in_changes_between_members_as_percent_of_their_mean_size": 20.4}, "RPBE against rev-vdW-DF2": {"on_each_member's_sign": {"agree": 2, "disagree": 1}, "on_each_pair's_order": {"agree": 3, "disagree": 0}, "mean_difference": -0.15, "mean_absolute_difference_as_percent_of_the_mean_size": 61.6, "mean_absolute_difference_in_changes_between_members_as_percent_of_their_mean_size": 38.9}}}, {"quantity": "the barrier, as the rise from the reactants to the highest of them, the top and the products, in eV", "methods_and_checks": ["Plane-wave PAW DFT. rev-vdW-DF2 made the structures and vibrations, from starts that learned potentials proposed, and r²SCAN+rVV10, optB88-vdW and RPBE are single points on those structures. optB88-vdW is close kin to rev-vdW-DF2, so their agreement shows little, and RPBE has no dispersion, so it binds large fragments too weakly. A star marks what is adsorbed. Each fragment is alone in its cell on a clean face, where a film that grows is crowded and rough. Energies are electronic, with no zero-point energy unless they say so. Against 15 barriers of small molecules on Ru, Rh, Ir and NiAl, derived from measurements (three are those of functionals that match molecular beams, one of them RPBE), the mean absolute error was 0.41 eV (46% of the mean size) in rev-vdW-DF2, 0.50 (55%) in r²SCAN+rVV10, 0.35 (39%) in optB88-vdW and 0.16 (18%) in RPBE. On average rev-vdW-DF2 put the 7 from the gas 0.56 eV (77%) too low, the 5 splittings on the surface 0.29 eV (31%) too low and the 3 recombinations 0.28 eV (22%) too high. In rev-vdW-DF2, 29 differences between them of over 0.2 eV (0.87 on average) were 58% off, and 86% had the right sign. So rev-vdW-DF2 missed our pass mark (0.2 eV and 25%, with differences under 50% off and 85% right in sign). RPBE met it. Trends between faces are barely tested. No measured case had a halogen, a precursor or a large ligand, or was on Mo or a silicide. In all 26 whole reactions that were checked against tabulated enthalpies (of metal halides, carbonyls and RuO₄), all four methods put the way from the gaseous precursor to the film too far uphill, by a mean 1.6 to 1.9 eV a molecule (47% to 57% of the mean size). Their spread doesn't show this error, and how it's shared among the steps is unknown."], "members": [{"member": "Al₃Ta(110)", "r²SCAN+rVV10": 0.68, "optB88-vdW": 0.59, "RPBE": 0.47}, {"member": "TaSi₂(10-12)", "note": "Ta(CH3)Cl2* moves distant atoms of the slab by up to 0.91 Å, so its energy may include a change of the face itself.", "rev-vdW-DF2": 0.63, "r²SCAN+rVV10": 0.84, "optB88-vdW": 0.64, "RPBE": 0.58}, {"member": "ε-TaN(10-11)", "rev-vdW-DF2": 0.72, "r²SCAN+rVV10": 0.81, "optB88-vdW": 0.79, "RPBE": 0.99}]}]}